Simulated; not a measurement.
{"film": "amorphous In–Ga–Zn oxide (In:Ga:Zn = 1:1:2)", "defect": "one H in an oxygen vacancy", "method": "Plane-wave PAW DFT in VASP 6.6.1, with the potentials In_d, Ga_d_GW, Zn, O and H, at 450 eV, in a periodic amorphous cell of about 72 metal atoms, made self-consistent at the one k-point (¼, ¼, ¼). Each run begins with a rough one in PBEsol, which in a charged cell gives a BRMIX warning, as it starts from neutral atoms. Every run is a single point at a structure that r²SCAN relaxed in our DFT code, in a cell that a learned potential had quenched. A defect's structure is a minimum from a search about one site. It needn't be the lowest there, nor its charge the stable one. The cell has one defect for about 100 O, and a uniform background cancels any charge. Its O are matched to the perfect film's by the least movement, which also names any vacant site, and a distance from the defect is from the nearest of that site and its H. r²SCAN and LAK are meta-GGAs, and HSE06 is a screened hybrid. A shift is a core electron's binding energy, as XPS sees it, less its element's mean in the perfect cell. An initial-state shift has no hole, and is that of the depth of r²SCAN's 1s level, for the metals too. A shift with the hole comes from the cost in total energy of taking an electron from one atom's O 1s, In 3d, Ga 2p or Zn 2p shell and out of the cell, while the valence electrons relax, without spin, and the atoms and the other core electrons are held. That cost less the 1s level's depth is set against its mean over eight O, or two atoms of that metal, drawn at random from the perfect cell, and the difference is added to the initial-state shift. A defect's cell is aligned with the perfect one on the levels of the half of the atoms that lie furthest from the defect. The atoms described are any hydroxyl's O, the nearest metal to any H on metal and, where electrons are trapped, the nearby metal or pair of metals whose spheres gain most s electrons in r²SCAN. Beside an H, those must also match the metals that hold the electrons in our DFT code. If that leaves no O or no metal, the most changed one is added, which is that within 4 Å whose 1s level the defect moves most, up or down. In, Ga and Zn count as bonded to O within 2.65, 2.35 and 2.5 Å, and to H within 2.45, 2.2 and 2.25, and H to O within 1.3.", "film's_making": "The film is modelled by 8 cubic, periodic and stoichiometric cells of 162 atoms, with no surface and no hydrogen of their own. A learned potential cooled each from a melt, at 30 K/ps from 1,900 to 700 K, at no pressure. Most compositions were cooled more slowly, but those like this one then tend to crystallise. r²SCAN relaxed the cells to zero pressure, though a cube keeps a shear stress of about 1 GPa, and aged them: it put a vacancy (neutral, and +2) or a proton at each O, or a hydride beside each metal atom, relaxed, undid that and relaxed again, and kept any form that was over 0.04 eV lower with no O–O or metal–metal bond. A wider search can still find lower ones. A sputtered or ALD film isn't made so, and its structure may differ.", "known_errors": "An initial-state shift can have the wrong sign beside a defect: in our first 450 or so defects, r²SCAN's hole added 0.4 to 1.0 eV at a hydroxyl, and took 0.3 to 1.0 eV from a metal with trapped electrons, 0.2 ± 0.1 from a hydride's metal and 0.1 ± 0.2 from an O beside a vacancy. Beside a charged defect that was alone, with no free carriers, the shifts would be roughly 0.2 eV higher for each positive charge and lower for each negative one, which can be 100% of them, and that isn't added. The few drawn atoms leave the zero of the shifts with a hole unsure by about 0.04 eV, or 8% of a shift of 0.5 eV. In five defects' cells, a cutoff of 600 eV or four k-points moved r²SCAN's shifts by at most 0.01 eV, or 2% of their mean size. Between gases, such shifts were within about 5% of those of PySCF with all electrons, though each metal had only two or three gases. No larger cell was tried, and no second code has repeated a film.", "lab_check": "Against hydroxyls' measured O 1s shifts in eight crystalline hydroxides and oxyhydroxides, r²SCAN's were 14% (0.16 eV) off on average, mostly too small, which passes our bar of 25%. LAK's and HSE06's were 12% off. In amorphous InGaZnO₄, ZnGa₂O₄ and ZnAl₂O₄, seven separations of O 1s from a metal's line, less the same in that metal's own oxide, were 92% (0.23 eV) off in r²SCAN, which misses that bar, though the sources themselves scatter by 0.1 to 0.3 eV. The shifts of metal–metal bonds in GaSe and InSe had the right sign and were 33% too small, but are too few for a test. No shift at a vacancy or a hydride was checked.", "series": "XPS shifts: single H atoms in oxygen vacancies in amorphous In–Ga–Zn oxide (In:Ga:Zn = 1:1:2)", "cell": {"name": "cell 8, site 79", "atoms_with_no_defect": "In18 Ga18 Zn36 O90", "side_Å": 12.73, "film's_density_g/cm³": 5.67}, "charge": "+1", "hydrogen_is": "H on metal", "metals_about_the_vacant_site_in_the_perfect_film": "Ga2Zn", "atoms_within_4_Å_of_the_defect_or_described_below,_by_their_numbers_in_this_cell,_xyz_in_Å": "the vacant site: -0.22 -0.21 -0.57; H 161: 0.00 0.00 0.00; Ga 31: 1.05 1.13 -0.55; Zn 68: -1.24 -0.42 1.40; O 91: 0.29 2.17 -1.84; O 93: 1.70 2.06 0.90; O 118: -0.20 0.25 2.86; O 152: -0.11 -2.82 -1.85; O 159: 2.58 0.43 -1.31; Ga 20: -0.95 -1.67 -3.01; O 131: 0.40 -0.44 -3.48; O 88: -2.79 0.73 0.89; Zn 63: 2.02 -1.07 -2.51; Ga 30: 0.79 1.82 2.50; O 139: -2.23 -2.01 1.16; Zn 57: 1.20 -3.09 -0.29; O 84: -2.71 -1.52 -2.42; O 146: 0.27 -3.06 1.44; Zn 64: 0.45 1.56 -3.68; Zn 70: 3.52 -1.08 -0.10; O 95: -3.02 2.07 -1.42; In 7: -3.79 0.16 -1.61; O 134: 2.68 -2.50 -1.41; O 89: 2.76 -2.39 1.31", "about_this_form": ["The film doesn't go back once this defect is undone, so its changes include a lasting rearrangement."], "atoms": [{"line": "O 1s of atom 131", "is": "the most changed O within 4 Å", "neighbours_(and_how_many_O_each_metal_has)": "Ga at 1.88 Å (4 O), Zn at 1.99 Å (4 O), Zn at 2.01 Å (4 O), Zn at 2.02 Å (4 O)", "from_the_defect_Å": 2.99, "in_the_perfect_film": "Ga at 1.90 Å (4 O), Zn at 1.97 Å (4 O), Zn at 1.99 Å (4 O), Zn at 2.07 Å (4 O)", "moved_from_there_Å": 0.21, "initial-state_shift_in_r²SCAN_eV": 1.0, "of_which_the_change_from_the_perfect_film_eV": 0.43, "shift_with_the_hole_eV": {"r²SCAN": 1.15, "LAK": 1.16, "HSE06": 1.18}}, {"line": "Ga 2p of atom 31", "is": "the nearest metal to an H on metal", "neighbours": "O at 1.83, 1.84 and 1.84 Å; H at 1.63 Å; nearest metal Zn at 3.10 Å", "from_the_defect_Å": 1.63, "in_the_perfect_film": "O at 1.81, 1.85, 1.86 and 1.86 Å; nearest metal Zn at 3.05 Å", "moved_from_there_Å": 0.17, "initial-state_shift_in_r²SCAN_eV": 0.36, "of_which_the_change_from_the_perfect_film_eV": 0.35, "shift_with_the_hole_eV": {"r²SCAN": 0.24, "LAK": 0.22, "HSE06": 0.27}}], "other_atoms_within_4_Å": {"columns": "the atom (and its neighbours), its distance from the defect in Å, its initial-state shift in r²SCAN, and the change in that from the perfect film, in eV", "rows": ["Zn 68 (3 O and 1 H, was 4 O) 1.92 0.51 0.95", "O 91 (InGaZn) 2.75 0.30 0.39", "O 93 (Ga2Zn) 2.82 0.44 -0.13", "O 118 (Ga2Zn) 2.88 0.23 0.40", "O 152 (GaZn2) 2.91 0.05 0.20", "O 159 (GaZn3) 2.92 0.32 0.17", "Ga 20 (4 O) 2.93 0.67 0.30", "O 88 (Ga2Zn) 3.02 0.17 -0.04", "Zn 63 (4 O) 3.09 -0.01 0.11", "Ga 30 (4 O) 3.19 -0.12 -0.05", "O 139 (GaZn2) 3.21 -0.16 0.12", "Zn 57 (5 O) 3.22 0.00 0.34", "O 84 (InGa2) 3.37 0.85 0.07", "O 146 (Ga2Zn) 3.39 0.03 0.22", "Zn 64 (4 O) 3.64 0.10 0.30", "Zn 70 (5 O) 3.68 -0.34 -0.09", "O 95 (InGaZn) 3.71 0.07 0.34", "In 7 (4 O) 3.74 0.58 0.14", "O 134 (Zn4) 3.78 -0.29 -0.02", "O 89 (InGaZn2) 3.88 -0.43 -0.04"]}, "initial-state_shifts_in_r²SCAN_of_the_cell's_89_O": {"mean_change_from_the_perfect_film_of_the_13_within_4_Å_eV": 0.16, "greatest_eV": {"here": 1.0, "at_the_same_sites_in_the_perfect_film": 0.78}, "number_over_+0.8_eV": {"here": 3, "at_the_same_sites_in_the_perfect_film": 0}}, "rough_addition_to_the_shifts_beside_the_defect_if_it_were_alone,_with_no_background_or_free_carriers,_as_a_point_charge_in_the_film's_calculated_static_permittivity_eV": 0.23, "mean_seconds_for_one_hole_on_16_vCPUs,_with_the_last_two_starting_from_r²SCAN's_orbitals": {"the start in PBEsol": 278, "r²SCAN": 548, "LAK": 588, "HSE06": 2980}, "run_times": ["r²SCAN ground state, with core levels and field gradients, in VASP, 2 runs (162 atoms): 589 to 724 s each on 16 vCPUs (AMD EPYC).", "single points with a core hole in r²SCAN, then LAK, then HSE06, in VASP, 2 runs (162 atoms): 4,153 to 4,640 s each on 16 vCPUs (AMD EPYC, Intel Xeon).", "LAK ground state, with core levels and field gradients, in VASP (162 atoms): 842 s on 16 vCPUs (AMD EPYC).", "HSE06 ground state, with core levels and field gradients, in VASP (162 atoms): 3,655 s on 16 vCPUs (AMD EPYC)."]}